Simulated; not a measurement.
{"formula": "MnHfSe3", "space_group": "Ama2", "property": "altermagnetism and spin splitting", "method": {"name": "r²SCAN+rVV10", "program": "dft", "known_error": "Its classing of a given order agreed with a second analysis for all 137 antiferromagnets in our tests, so it is as sure as the calculated order and structure."}, "notes": ["These values belong to the calculated collinear order, which may well not be the real one, and another order would have others.", "The values leave out spin–orbit coupling.", "The remaining notes are on the crystal's structure and ground state.", "Without a U, the gap in r²SCAN+rVV10 of a compound with moments on an open d shell can be several times too narrow.", "r²SCAN+rVV10 can choose the wrong magnetic order, or give one to a crystal that really has none."], "caution": "The crystal's structure or ground state is in some doubt; see the notes after the results.", "values": {"is_altermagnet": false, "largest_spin_moment_within_a_sphere_μB": 4.23, "best_other_order_less_best_altermagnet_meV_per_magnetic_atom": -4.4}, "structure": {"cell": {"a": 3.803, "b": 19.097, "c": 6.582}, "sites": [["Mn", "4b", 0.25, 0.1529, 0], ["Hf", "4b", 0.25, 0.3433, 0.0416], ["Se", "4b", 0.25, 0.0911, 0.3515], ["Se", "4b", 0.25, 0.2494, 0.6852], ["Se", "4b", 0.25, 0.4188, 0.3517]], "relaxed_in": "r²SCAN+rVV10", "starting_structure": "a calculated one from the Alexandria database"}, "ground_state": {"method": "r²SCAN+rVV10", "program": "dft", "energy_above_hull_meV_per_atom": 92, "magnetic_order": "antiferromagnetic"}, "notes_on_the_results": {"notes": ["In the calculated order, spins are opposed in all of the Mn–Mn pairs at 3.80 Å and in half at 5.31 Å. The real crystal's pattern can be another.", "It isn't an altermagnet, since a translation takes one spin's atoms to the other's, which makes the two spins' bands the same at every k-point. Of the orders that were searched, the best altermagnet lies 4.4 meV per Mn higher. That compares the best order of each sort on the structure and k-points of the search's rougher runs, and so leaves out what each gains by relaxing.", "The remaining notes are on the crystal's structure and ground state.", "The crystal's relaxation moved far from the starting structure.", "A non-collinear magnetic order, of which none was calculated, is likely to be lower.", "In its magnetic order, a distortion strains the crystal by up to 0.3% and shifts atoms by up to 0.03 Å, which is averaged out in the structure that is given."]}}